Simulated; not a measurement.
{"formula": "NaLuS2", "space_group": "R-3m", "property": "point defect", "of": {"defect": "Gd on Na's site"}, "method": {"name": "HSE06 supercell at one k-point, with the atoms held where r²SCAN left them after a search in PBEsol, and corrected for its size, with the 4f electrons of Gd held in the core, as many as Gd³⁺ has", "program": "VASP 6.6.1, with our DFT code for the band gap and the permittivities, and pydefect 0.10.1 for the correction", "known_error": "This sort of defect wasn't checked systematically, but donors' levels deeper than 0.1 eV were 0.3 eV from measured ones on average, and anion vacancies' 0.5 eV; any level at which the 4f shell of Gd gains or loses an electron is missing, and so is any charge that needs one."}, "notes": ["Charges from +2 to 0 were calculated, in a supercell of 48 atoms whose images lie 10.4 Å apart. There, at one mean-value k-point, away from Γ, VASP relaxed ten defect structures with PBEsol, and then, with r²SCAN, the best at each charge that the defect held. A relaxation stops, often at its first step in the second functional, once it is predicted to gain under 4 meV more in the first or 8 meV in the second, and that gain is counted. One that runs out of steps may have up to 50 meV left. The size correction (after Kumagai and Oba) uses a static permittivity of 8.2 to 14.1 by axis.", "Only the nearest neighbours are listed, so longer bonds may be left out.", "The remaining notes are on the crystal's structure and ground state.", "The gap in r²SCAN is typically 20 to 30% too narrow, by our tests."], "caution": "Some of these results are doubtful; see the notes after them.", "structure": {"cell": {"a": 3.886, "c": 19.825}, "sites": [["Na", "3a", 0, 0, 0], ["Lu", "3b", 0, 0, 0.5], ["S", "6c", 0, 0, 0.2414]], "relaxed_in": "r²SCAN", "starting_structure": "a measured one from the Crystallography Open Database"}, "values": {"host_band_gap_eV": 3.28, "stable_charges": null, "transition_levels": [{"charges": "+2/0", "above_valence_band_eV": null, "below_conduction_band_eV": null}]}, "ground_state": {"method": "r²SCAN", "program": "our DFT code", "energy_above_hull_meV_per_atom": 0, "magnetic_order": "none"}, "notes_on_the_results": {"notes": ["VASP then ran HSE06 on two of the defect's structures and on the perfect cell, with the atoms held. Those are the states that were stable in r²SCAN or might become so, and the hybrid hasn't tested any other charge. The valence-band top is the perfect cell's highest level, moved by r²SCAN's step from its k-point to the true top, and the gap of 3.3 eV is HSE06's by our DFT code.", "A carrier is widely spread in the hybrid. In so small a cell its exchange with itself and the size correction then make its level too deep, so that isn't settled.", "As the Fermi level rises through the gap, the defect's charge seems to go from +2 to 0. (+2/0) isn't settled, and came out 2.86 eV above the valence-band top and 0.42 eV below the conduction-band bottom. It takes more than one electron at once (negative U), and there the charge +1 lies 0.22 eV higher by a hydrogen-like estimate. No negative state was found to be stable in the gap.", "Counting from the valence-band top, the study from r²SCAN's energies, in the same gap, has (+2/0) at 2.99 eV.", "At a charge of +2, it has 6 S at 2.81 Å, where Na had 6 S at 2.89 Å. At a charge of 0, it has 6 S at 2.81 to 2.84 Å, where Na had 6 S at 2.89 Å.", "At a charge of 0 a carrier has a wide orbital, which in so small a cell gains up to 0.13 eV too much by exchange with itself, so it may be bound that much less.", "The 4f electrons of Gd are held in the core, so any band edge, level or trapping that they would bring is left out. No run was made at a negative charge, since the search stops where PBEsol shows no level of the defect's own for more electrons, so such a state isn't ruled out.", "HSE06 often makes so wide a gap too narrow, by a few tenths of an eV or, in the widest, by over 2 eV, so levels may lie further from one edge or both than is given, and one just inside the true gap may be missed."]}, "run_times": {"this_property": ["Our DFT code, r²SCAN single point (4 atoms, 108 k-points): 4 s on 4 vCPUs (Intel Xeon).", "Our DFT code, HSE06 single point (4 atoms, 108 k-points): 8 s on 16 vCPUs (AMD EPYC).", "Our DFT code, r²SCAN single point with band energies (4 atoms, 256 k-points, bands at 4 k-points): 8 s on 4 vCPUs (Intel Xeon).", "Our DFT code, r²SCAN DFPT Γ-point phonons, permittivity and Born charges with their ground state (4 atoms, 108 k-points, further k-points of its own for the field's response): 42 s on 4 vCPUs (Intel Xeon).", "pydefect, finite-size charge corrections, 7 runs: 2 s each on 4 vCPUs, summing to 14 s.", "Its runs, timed or not, include those on the perfect crystal, and the semilocal search for the defect's structures."]}}